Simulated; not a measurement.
{"formula": "La2MgTiO6", "space_group": "P2_1/c", "property": "infrared spectrum", "method": {"name": "r²SCAN, from the harmonic vibrations at Γ and the Born charges", "program": "dft", "known_error": "In our tests of r²SCAN on 200 measured infrared and Raman lines of 41 crystals, half of the frequencies were within 1.6% and nine in ten within 7%, soft ones worst, but no intensity was compared with a measurement."}, "notes": ["By symmetry, the optical modes are 12Ag + 12Bg, seen in Raman spectra alone; and 17Au + 16Bu, seen in infrared spectra alone.", "The lines are at their harmonic, transverse frequencies. Stability away from Γ wasn't calculated. Intensities are areas, averaged over directions and for a mole of the formula as it's written. A relative one has the largest as 100, and is null where symmetry forbids the line. Brackets give the direction of the field that is absorbed. Only the main shares of the kinetic energy are given. A line with no motion named may still stretch bonds.", "The remaining notes are on the crystal's structure and ground state.", "In a wide-gap oxide of Ti, V, Nb, Ta, Mo or W, the gap in r²SCAN is typically 0 to 15% below the measured edge of absorption, by our tests."], "structure": {"cell": {"a": 5.558, "b": 5.588, "c": 9.624, "beta": 125.19}, "sites": [["La", "4e", 0.2562, 0.0323, 0.7495], ["Mg", "2a", 0, 0, 0], ["Ti", "2d", 0.5, 0, 0.5], ["O", "4e", 0.1795, 0.0172, 0.257], ["O", "4e", 0.2632, 0.7084, 0.0403], ["O", "4e", 0.3342, 0.221, 0.042]], "relaxed_in": "r²SCAN", "starting_structure": "a measured one from the Crystallography Open Database"}, "values": {"infrared_active_lines": 33, "strongest_line_cm-1": 346, "its_intensity_km_per_mol": 1785, "total_intensity_km_per_mol": 11252, "highest_polar_longitudinal_frequency_cm-1": 682, "lines": [{"frequency_cm-1": 86, "symmetry": "Ag", "relative_intensity": null, "raman_active": true, "kinetic_energy": "La 87%"}, {"frequency_cm-1": 87, "symmetry": "Au (∥ b)", "relative_intensity": 0, "raman_active": false, "kinetic_energy": "La 94%"}, {"frequency_cm-1": 98, "symmetry": "Bu (⊥ b)", "relative_intensity": 1, "raman_active": false, "kinetic_energy": "La 89%"}, {"frequency_cm-1": 104, "symmetry": "Au (∥ b)", "relative_intensity": 0, "raman_active": false, "kinetic_energy": "La 85%"}, {"frequency_cm-1": 106, "symmetry": "Bg", "relative_intensity": null, "raman_active": true, "kinetic_energy": "La 97%"}, {"frequency_cm-1": 124, "symmetry": "Ag", "relative_intensity": null, "raman_active": true, "kinetic_energy": "La 64%, O 36%"}, {"frequency_cm-1": 136, "symmetry": "Ag", "relative_intensity": null, "raman_active": true, "kinetic_energy": "La 98%"}, {"frequency_cm-1": 138, "symmetry": "Bg", "relative_intensity": null, "raman_active": true, "kinetic_energy": "La 98%"}, {"frequency_cm-1": 140, "symmetry": "Bg", "relative_intensity": null, "raman_active": true, "kinetic_energy": "O 82%, La 18%"}, {"frequency_cm-1": 157, "symmetry": "Au (∥ b)", "relative_intensity": 66, "raman_active": false, "kinetic_energy": "O 50%, La 35%"}, {"frequency_cm-1": 159, "symmetry": "Bu (⊥ b)", "relative_intensity": 58, "raman_active": false, "kinetic_energy": "O 56%, La 31%"}, {"frequency_cm-1": 166, "symmetry": "Bg", "relative_intensity": null, "raman_active": true, "kinetic_energy": "O 85%, La 15%"}, {"frequency_cm-1": 169, "symmetry": "Bu (⊥ b)", "relative_intensity": 63, "raman_active": false, "kinetic_energy": "O 51%, La 32%"}, {"frequency_cm-1": 176, "symmetry": "Bg", "relative_intensity": null, "raman_active": true, "kinetic_energy": "La 59%, O 41%"}, {"frequency_cm-1": 182, "symmetry": "Ag", "relative_intensity": null, "raman_active": true, "kinetic_energy": "O 53%, La 47%"}, {"frequency_cm-1": 191, "symmetry": "Au (∥ b)", "relative_intensity": 0, "raman_active": false, "kinetic_energy": "O 62%, Ti 19%"}, {"frequency_cm-1": 196, "symmetry": "Bu (⊥ b)", "relative_intensity": 1, "raman_active": false, "kinetic_energy": "O 46%, Ti 34%"}, {"frequency_cm-1": 225, "symmetry": "Au (∥ b)", "relative_intensity": 3, "raman_active": false, "kinetic_energy": "O 50%, Ti 47%"}, {"frequency_cm-1": 254, "symmetry": "Bu (⊥ b)", "relative_intensity": 11, "raman_active": false, "kinetic_energy": "O 83%"}, {"frequency_cm-1": 264, "symmetry": "Au (∥ b)", "relative_intensity": 18, "raman_active": false, "kinetic_energy": "O 75%"}, {"frequency_cm-1": 264, "symmetry": "Ag", "relative_intensity": null, "raman_active": true, "kinetic_energy": "O 99%"}, {"frequency_cm-1": 269, "symmetry": "Au (∥ b)", "relative_intensity": 0, "raman_active": false, "kinetic_energy": "O 66%, Ti 20%"}, {"frequency_cm-1": 294, "symmetry": "Bu (⊥ b)", "relative_intensity": 24, "raman_active": false, "kinetic_energy": "O 68%, Ti 18%"}, {"frequency_cm-1": 296, "symmetry": "Ag", "relative_intensity": null, "raman_active": true, "kinetic_energy": "O 98%"}, {"frequency_cm-1": 302, "symmetry": "Au (∥ b)", "relative_intensity": 14, "raman_active": false, "kinetic_energy": "O 42%, Mg 39%, Ti 18%"}, {"frequency_cm-1": 316, "symmetry": "Bg", "relative_intensity": null, "raman_active": true, "kinetic_energy": "O 92%"}, {"frequency_cm-1": 322, "symmetry": "Bu (⊥ b)", "relative_intensity": 41, "raman_active": false, "kinetic_energy": "O 42%, Ti 36%, Mg 18%"}, {"frequency_cm-1": 334, "symmetry": "Au (∥ b)", "relative_intensity": 2, "raman_active": false, "kinetic_energy": "O 53%, Mg 37%"}, {"frequency_cm-1": 337, "symmetry": "Bu (⊥ b)", "relative_intensity": 63, "raman_active": false, "kinetic_energy": "O 48%, Mg 35%, Ti 17%"}, {"frequency_cm-1": 341, "symmetry": "Au (∥ b)", "relative_intensity": 1, "raman_active": false, "kinetic_energy": "O 46%, Mg 40%"}, {"frequency_cm-1": 346, "symmetry": "Bu (⊥ b)", "relative_intensity": 100, "raman_active": false, "kinetic_energy": "O 58%, Mg 23%, Ti 18%"}, {"frequency_cm-1": 348, "symmetry": "Ag", "relative_intensity": null, "raman_active": true, "kinetic_energy": "O 99%"}, {"frequency_cm-1": 350, "symmetry": "Au (∥ b)", "relative_intensity": 70, "raman_active": false, "kinetic_energy": "O 46%, Mg 28%, Ti 24%"}, {"frequency_cm-1": 376, "symmetry": "Bg", "relative_intensity": null, "raman_active": true, "kinetic_energy": "O 98%"}, {"frequency_cm-1": 386, "symmetry": "Bu (⊥ b)", "relative_intensity": 9, "raman_active": false, "kinetic_energy": "O 54%, Mg 30%, Ti 15%"}, {"frequency_cm-1": 392, "symmetry": "Bu (⊥ b)", "relative_intensity": 4, "raman_active": false, "kinetic_energy": "Mg 54%, Ti 38%"}, {"frequency_cm-1": 394, "symmetry": "Au (∥ b)", "relative_intensity": 0, "raman_active": false, "kinetic_energy": "Mg 59%, Ti 37%"}, {"frequency_cm-1": 394, "symmetry": "Bu (⊥ b)", "relative_intensity": 5, "raman_active": false, "kinetic_energy": "Mg 61%, Ti 31%", "motion": "stretches Mg–O"}, {"frequency_cm-1": 427, "symmetry": "Bg", "relative_intensity": null, "raman_active": true, "kinetic_energy": "O 99%"}, {"frequency_cm-1": 436, "symmetry": "Ag", "relative_intensity": null, "raman_active": true, "kinetic_energy": "O 100%"}, {"frequency_cm-1": 443, "symmetry": "Ag", "relative_intensity": null, "raman_active": true, "kinetic_energy": "O 100%"}, {"frequency_cm-1": 448, "symmetry": "Au (∥ b)", "relative_intensity": 3, "raman_active": false, "kinetic_energy": "O 37%, Ti 29%, Mg 28%"}, {"frequency_cm-1": 456, "symmetry": "Bu (⊥ b)", "relative_intensity": 0, "raman_active": false, "kinetic_energy": "O 53%, Ti 21%, Mg 21%"}, {"frequency_cm-1": 477, "symmetry": "Ag", "relative_intensity": null, "raman_active": true, "kinetic_energy": "O 100%", "motion": "stretches Ti–O and Mg–O"}, {"frequency_cm-1": 480, "symmetry": "Bg", "relative_intensity": null, "raman_active": true, "kinetic_energy": "O 100%", "motion": "stretches Ti–O and Mg–O"}, {"frequency_cm-1": 486, "symmetry": "Au (∥ b)", "relative_intensity": 1, "raman_active": false, "kinetic_energy": "O 84%", "motion": "stretches Mg–O"}, {"frequency_cm-1": 489, "symmetry": "Ag", "relative_intensity": null, "raman_active": true, "kinetic_energy": "O 100%", "motion": "stretches Ti–O and Mg–O"}, {"frequency_cm-1": 511, "symmetry": "Bg", "relative_intensity": null, "raman_active": true, "kinetic_energy": "O 100%"}, {"frequency_cm-1": 517, "symmetry": "Bu (⊥ b)", "relative_intensity": 0, "raman_active": false, "kinetic_energy": "O 91%", "motion": "stretches Ti–O"}, {"frequency_cm-1": 529, "symmetry": "Au (∥ b)", "relative_intensity": 24, "raman_active": false, "kinetic_energy": "O 95%", "motion": "stretches Ti–O and Mg–O"}, {"frequency_cm-1": 538, "symmetry": "Bu (⊥ b)", "relative_intensity": 25, "raman_active": false, "kinetic_energy": "O 96%", "motion": "stretches Ti–O and Mg–O"}, {"frequency_cm-1": 538, "symmetry": "Au (∥ b)", "relative_intensity": 0, "raman_active": false, "kinetic_energy": "O 92%", "motion": "stretches Ti–O and Mg–O"}, {"frequency_cm-1": 557, "symmetry": "Bu (⊥ b)", "relative_intensity": 19, "raman_active": false, "kinetic_energy": "O 95%", "motion": "stretches Ti–O and Mg–O"}, {"frequency_cm-1": 586, "symmetry": "Au (∥ b)", "relative_intensity": 0, "raman_active": false, "kinetic_energy": "O 70%, Ti 25%", "motion": "stretches Ti–O"}, {"frequency_cm-1": 620, "symmetry": "Bg", "relative_intensity": null, "raman_active": true, "kinetic_energy": "O 98%", "motion": "stretches Ti–O and Mg–O"}, {"frequency_cm-1": 695, "symmetry": "Bg", "relative_intensity": null, "raman_active": true, "kinetic_energy": "O 100%", "motion": "stretches Ti–O and Mg–O"}, {"frequency_cm-1": 711, "symmetry": "Ag", "relative_intensity": null, "raman_active": true, "kinetic_energy": "O 100%", "motion": "stretches Ti–O and Mg–O"}]}, "ground_state": {"method": "r²SCAN", "program": "dft", "energy_above_hull_meV_per_atom": 0, "magnetic_order": "none"}, "notes_on_the_results": {"notes": ["The Born charges, as means over directions and each element's atoms, are 4.27 for La, 2.43 for Mg, 5.09 for Ti and −2.68 for O."]}, "run_times": {"this_property": ["r²SCAN DFPT Γ-point phonons, permittivity and Born charges with their ground state (20 atoms, 36 k-points, 144-point k-mesh for the field's response in a reduced basis): 13 min on 16 vCPUs (Intel Xeon)."]}}